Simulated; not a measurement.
{"formula": "FeNiIr", "space_group": "Imm2", "property": "orbital make-up of the electronic states", "method": {"name": "r²SCAN, with Löwdin's projections of the states", "program": "our DFT code", "known_error": "In our tests on 61 crystals, our DFT code and VASP agreed within 0.05 eV on a centre and 1 point on a share nine times in ten, but another choice of orbitals often changes a share by 10 to 60% of itself, and typically moves a centre by 0.1 eV, or by 0.3 for an early metal's d and 0.7 for a metal's p."}, "notes": ["Our DFT code projects the states on free atoms' orbitals, made orthogonal by Löwdin's method, and our own script averages over energy, so counts and shares are approximate.", "A shell's centre is the mean energy of the middle 80% of its filled states, over all its element's atoms, and its marks are the means around their 10% and 90% points. Its count includes its share of the bonds, so a formally empty shell has one too.", "Energies are from the Fermi level, and states are counted down to −12 eV. A shell may have gaps between its marks, so its centre is a mean and needn't be a level. Weight in a distant band can pull a mark far out, and the centre too.", "Densities of states are of both spins, and are converged to about 5%, except beside narrow peaks and in dips. Those at the Fermi level are averaged over about 0.1 eV, so beside a steep edge they take in its tail.", "The rest of the states lies in shells that aren't named, such as most elements' outer s, or in no orbital, as between the atoms. Most metals' empty p shells aren't projected on, so their neighbours' counts and shares take in part of that weight.", "These states are calculated without spin–orbit coupling, which would split Ir 5d.", "The remaining notes are on the crystal's structure and ground state.", "r²SCAN puts the magnetic metals Cr, Fe and Co too low in energy beside many of their compounds, so one that has been made can seem unstable, most of all where that element is among its competing phases.", "A non-collinear magnetic order, of which none was calculated, may be lower.", "r²SCAN can give a metal moments that are too large, or that the real one lacks, and can choose the wrong order."], "caution": "The crystal's structure or ground state is in some doubt; see the notes after the results.", "values": {"filled_shells": {"Fe 3d": {"electrons_per_atom": 6.6, "centre_eV": -3.36, "lower_mark_eV": -5.5, "upper_mark_eV": -0.9}, "Ni 3d": {"electrons_per_atom": 8.8, "centre_eV": -2.01, "lower_mark_eV": -4.3, "upper_mark_eV": -0.5}, "Ir 5d": {"electrons_per_atom": 8.1, "centre_eV": -3.51, "lower_mark_eV": -5.8, "upper_mark_eV": -0.7}}, "states_at_the_fermi_level_per_eV_per_atom": 0.93, "mean_states_per_eV_per_atom_in_ranges_from_the_fermi_level": {"−1.5 to 0 eV": 1.36, "−0.3 to 0 eV": 1.08, "0 to 0.3 eV": 0.95, "0 to 1.5 eV": 0.87}, "shares_at_the_fermi_level_percent": {"Ni 3d": 39, "Ir 5d": 32, "Fe 3d": 19, "the rest": 9}, "states_at_the_fermi_level_per_eV_per_atom_of_its_element": {"Fe 3d": 0.54, "Ni 3d": 1.1, "Ir 5d": 0.91}}, "structure": {"cell": {"a": 2.682, "b": 3.562, "c": 7.774}, "sites": [["Fe", "2a", 0, 0, 0], ["Ni", "2a", 0, 0, 0.3328], ["Ir", "2a", 0, 0, 0.6658]], "relaxed_in": "r²SCAN", "starting_structure": "a calculated one from the Alexandria database"}, "ground_state": {"method": "r²SCAN", "program": "our DFT code", "energy_above_hull_meV_per_atom": 118, "magnetic_order": "antiferromagnetic"}, "notes_on_the_results": {"notes": ["Within 1.5 eV of the Fermi level the density of states, per eV and atom and averaged over about 0.1 eV, is highest (1.55) at −0.40 eV. Within 1.5 eV of the Fermi level it is lowest (0.69) at +0.60 eV.", "The remaining notes are on the crystal's structure and ground state.", "In its magnetic order, a distortion strains the crystal by up to 0.2% and shifts atoms by up to 0.03 Å, which is averaged out in the structure that is given."]}, "run_times": {"this_property": ["Our DFT code, r²SCAN single point with density of states (12 atoms, 11×11×11 k-mesh, 20×20×20 k-mesh for the density of states, spin-polarised): 7.2 min on 16 vCPUs (AMD EPYC)."]}}